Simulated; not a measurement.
{"formula": "Ba2PaSb3", "space_group": "C2/m", "property": "refractive index and optical absorption", "method": {"name": "r²SCAN+rVV10 by independent particles, moved to HSE06's gap, without excitons, local fields, phonons or spin–orbit coupling", "program": "dft", "known_error": "In our tests on 54 crystals with direct gaps over 1.2 eV, it missed the refractive index measured below the gap by 3% on average, while Abbe numbers were about a quarter too high, and absorption near the edge was often only half the measured."}, "notes": ["If p, d or f levels of Pa and Sb form a band edge, spin–orbit coupling mixes them, which can brighten a weak or forbidden transition, though not one that parity forbids. r²SCAN+rVV10 misplaces the f levels of Pa, so the transitions from or to them are unreliable.", "The onsets share the error of HSE06's gap. In our three tests on gaps that end in an empty f level, HSE06 without spin–orbit coupling lay 0 to 1.1 eV above the measured optical gap.", "Coordinates of k are in the reciprocal axes of the conventional cell.", "The remaining notes are on the crystal's structure and ground state.", "Few compounds of Pa have been made, so a missing competing phase is likelier than usual.", "Without spin–orbit coupling, a narrow gap in r²SCAN+rVV10 of a compound of Sb, Te, Hg or Tl can be too wide as well as too narrow."], "caution": "Some of these results are doubtful; see the notes after them.", "structure": {"cell": {"a": 8.158, "b": 14.127, "c": 8.34, "beta": 109.15}, "sites": [["Ba", "2a", 0, 0, 0], ["Ba", "2d", 0, 0.5, 0.5], ["Ba", "4g", 0, 0.3419, 0], ["Pa", "4h", 0, 0.1682, 0.5], ["Sb", "4i", 0.2055, 0, 0.7107], ["Sb", "8j", 0.2447, 0.1825, 0.2844]], "relaxed_in": "r²SCAN+rVV10", "starting_structure": "a calculated one from the Alexandria database"}, "values": {"refractive_index_at_long_wavelengths": 3.63, "electronic_permittivity": 13.2, "refractive_index_at_589_nm": 3.2, "refractive_index_at_589_nm_by_polarisation": {"at 4° from a": 3.11, "along b": 3.21, "nearly perpendicular to the ab plane": 3.29}, "birefringence_at_long_wavelengths": 0.228, "birefringence_at_589_nm": 0.183, "abbe_number": null, "onset_of_direct_absorption_at_1_per_μm_eV": 1.13, "onset_above_band_gap_eV": 0.16, "onset_of_direct_absorption_at_10_per_μm_eV": 1.25, "direct_absorption_at_589_nm_per_μm": 38, "efficiency_of_an_ideal_solar_cell_0.5_μm_thick_by_direct_absorption_percent": 27.1}, "ground_state": {"method": "r²SCAN+rVV10", "program": "dft", "energy_above_hull_meV_per_atom": 0, "magnetic_order": "none"}, "notes_on_the_results": {"notes": ["Every transition is moved up by 0.17 eV, which makes the least direct gap 1.10 eV, as in HSE06. The band gap in HSE06 is 0.97 eV, and without phonons nothing is absorbed between the two.", "The transition across r²SCAN+rVV10's least direct gap, at a point near k = (0.52, 0.42, −0.48), is weak: its Kane energy 2|p|²/m is 0.15 eV, as a mean over polarisations. The first transition at that point whose mean Kane energy is 1 eV or more lies 2.90 eV higher.", "The polarisations' onsets lie close together: their spread, from where one reaches 1 per μm to where all do, is 0.07 eV.", "Up to 8 eV, the mean ε₂, smoothed by 0.1 eV, has peaks of 17 at 1.5 eV and 8.1 at 3.9 eV.", "Light of 589 nm lies above the direct gap, so the index there is the real part of a complex one, which we haven't tested and which can change fast with the wavelength. The mean index doesn't rise from 656 nm to 486, where it is 3.40 and 2.98, so it has no Abbe number.", "Sunlight (AM1.5G) offers 49.7 mA/cm² above the band gap of 0.97 eV, of which a film 500 nm thick on a mirror, with no reflection at its front, absorbs 43.2 by direct transitions. With only the radiative loss of a perfect absorber with that gap, a film's efficiency would be 27.1%.", "Spin–orbit coupling, which is left out, narrows the least direct gap by 0.10 eV, and may move the onsets by as much."]}, "run_times": {"this_property": ["HSE06 single point with band energies (12 atoms, 36 k-points, bands at 8 k-points): 4.0 min on 32 vCPUs (AMD EPYC).", "r²SCAN+rVV10 single point with independent-particle optics (12 atoms, 84 k-points, 199 bands, k·p interpolation between the k-points): 38 s on 16 vCPUs (AMD EPYC).", "r²SCAN+rVV10 single point with independent-particle optics (12 atoms, 84 k-points, 1 k-point for the optics, 65 empty bands): 20 s on 16 vCPUs (AMD EPYC).", "Together these used 2.4 vCPU-hours."]}}